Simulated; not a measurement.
{"formula": "Y3CoGa3Sn2", "space_group": "P-62m", "property": "electric field gradients and quadrupole couplings", "method": {"name": "r²SCAN", "program": "dft", "known_error": "In our tests on 74 crystals, none a known magnet or with a U, 83 quadrupole couplings lay typically 10% from the measured ones, but small ones can be far off, and in four salts with nearly degenerate d orbitals Fe's Mössbauer splittings were mostly 1.6 to 3 times too large."}, "notes": ["The gradients are for atoms at rest. Vzz is the tensor's principal value of largest size. A coupling is the size of eQVzz/h, for the isotope's tabulated quadrupole moment Q (Stone, IAEA, INDC(NDS)-0833, 2021).", "Spin–orbit coupling is left out, which can move the gradients at and beside Sn. In our tests it moved some heavy elements' by next to nothing, and Bi's in Bi₂Se₃ by over half.", "The gradients are those of the magnetic state, whose order, uneven filling of the orbitals or slight distortion can give a site a gradient or an asymmetry that the structure's symmetry forbids. Where it makes a site's atoms differ, the largest is given. An NQR line leaves out the hyperfine field of that order, which would split it.", "The remaining notes are on the crystal's structure and ground state.", "r²SCAN puts the magnetic metals Cr, Fe and Co too low in energy beside many of their compounds, so one that has been made can seem unstable, most of all where that element is among its competing phases.", "r²SCAN can give a metal moments that are too large, or that the real one lacks, and can choose the wrong order."], "caution": "Some of these results are doubtful; see the notes after them.", "values": {"sites": {"Y": {"Vzz_1e21_V_per_m2": -0.92, "asymmetry": 0.84}, "Co": {"Vzz_1e21_V_per_m2": 4.91, "asymmetry": 0.0, "isotope": "59Co", "quadrupole_coupling_size_MHz": 49.8, "highest_NQR_line_MHz": 10.7}, "Ga": {"Vzz_1e21_V_per_m2": -9.03, "asymmetry": 0.31, "Vzz_axis": "along c", "isotope": "69Ga", "quadrupole_coupling_size_MHz": 37.3, "highest_NQR_line_MHz": 19.0}, "Sn": {"Vzz_1e21_V_per_m2": -17.1, "asymmetry": 0.0}}}, "structure": {"cell": {"a": 7.248, "c": 4.253}, "sites": [["Y", "3f", 0.3755, 0, 0], ["Co", "1a", 0, 0, 0], ["Ga", "3g", 0.784, 0, 0.5], ["Sn", "2d", "1/3", "2/3", 0.5]], "relaxed_in": "r²SCAN", "starting_structure": "a calculated one from the Alexandria database"}, "ground_state": {"method": "r²SCAN", "program": "dft", "energy_above_hull_meV_per_atom": 63, "magnetic_order": "ferromagnetic"}, "notes_on_the_results": {"notes": ["By Löwdin's projections, Ga's p orbital along the axis of Vzz holds 0.94 electrons, and the two across it 0.68 each on average. These counts move charge from anions to cations, so they compare only between sites with like neighbours, and to about 0.03 electron. In our tests such counts followed large changes of a gradient, but not always those of about 10%.", "At Y, Co and Sn, a coarser mesh of k-points may change the gradient by up to a quarter, or by 0.04 × 10²¹ V/m² where it is small.", "Where the asymmetry is near 1, Vzz's sign and axis say little."]}, "run_times": {"this_property": ["r²SCAN single point with electric field gradients, 2 runs (9 atoms, spin-polarised): 62 s (1,215 k-points) and 2.2 min (2,736 k-points) on 16 vCPUs (AMD EPYC).", "r²SCAN single point (9 atoms, 576 k-points, spin-polarised): 2.3 min on 4 vCPUs (AMD EPYC).", "Together these used 60 vCPU-minutes."]}}